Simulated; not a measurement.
{"formula": "(NH4)2SnP4O13", "space_group": "P-1", "property": "refractive index and optical absorption", "method": {"name": "r²SCAN+rVV10 by independent particles, moved to HSE06's gap, without excitons, local fields, phonons or spin–orbit coupling", "program": "dft", "known_error": "In our tests on 54 crystals with direct gaps over 1.2 eV, it missed the refractive index measured below the gap by 3% on average, while Abbe numbers were about a quarter too high, and absorption near the edge was often only half the measured."}, "notes": ["Local fields would lower the index and the absorption most for light polarised perpendicular to its layers. In our tests on four layered semiconductors, that index less the one within the layers was 0.2 to 0.6 too high, so a large birefringence may be half the real one, and a small one many times too small or of the wrong sign.", "The onsets share the error of HSE06's gap. In our tests on 19 crystals other than halides to which it gave over 6 eV, HSE06 missed the measured gap, mostly an edge of absorption, by 0.65 eV on average, and was usually too narrow.", "The remaining notes are on the crystal's structure and ground state.", "The gap in r²SCAN+rVV10 is typically 20 to 30% too narrow, by our tests."], "structure": {"cell": {"a": 5.07, "b": 7.996, "c": 14.896, "alpha": 83.94, "beta": 84.12, "gamma": 80.18}, "sites": [["N", "2i", 0.1869, 0.2314, -0.0041], ["N", "2i", 0.2388, 0.1613, 0.4687], ["H", "2i", 0.0055, 0.7176, 0.9802], ["H", "2i", 0.2062, 0.2401, 0.4111], ["H", "2i", 0.0683, 0.1804, 0.5131], ["H", "2i", 0.1983, 0.2199, 0.928], ["H", "2i", 0.2438, 0.1123, 0.0293], ["H", "2i", 0.3272, 0.3033, 0.0081], ["H", "2i", 0.2679, 0.0365, 0.4528], ["H", "2i", 0.4046, 0.1831, 0.4974], ["Sn", "2i", 0.0422, 0.4407, 0.7417], ["P", "2i", 0.1805, 0.8279, 0.7118], ["P", "2i", 0.1839, 0.9146, 0.1893], ["P", "2i", 0.3905, 0.7219, 0.3583], ["P", "2i", 0.4721, 0.5955, 0.8473], ["O", "2i", 0.0278, 0.2019, 0.8041], ["O", "2i", 0.0266, 0.1002, 0.207], ["O", "2i", 0.0585, 0.6816, 0.6826], ["O", "2i", 0.2471, 0.5765, 0.3394], ["O", "2i", 0.2224, 0.4597, 0.1575], ["O", "2i", 0.2409, 0.9584, 0.6398], ["O", "2i", 0.2866, 0.8048, 0.4428], ["O", "2i", 0.3416, 0.4498, 0.8205], ["O", "2i", 0.308, 0.343, 0.6424], ["O", "2i", 0.3587, 0.6635, 0.9342], ["O", "2i", 0.3502, 0.9298, 0.103], ["O", "2i", 0.3582, 0.8646, 0.2731], ["O", "2i", 0.4362, 0.7453, 0.7636]], "relaxed_in": "r²SCAN+rVV10", "starting_structure": "a calculated one from the Materials Project"}, "values": {"refractive_index_at_long_wavelengths": 1.57, "electronic_permittivity": 2.48, "refractive_index_at_589_nm": 1.58, "refractive_index_at_589_nm_by_polarisation": {"at 30° from b": 1.58, "at 29° from a": 1.58, "at 31° from c": 1.59}, "birefringence_at_long_wavelengths": 0.016, "birefringence_at_589_nm": 0.017, "abbe_number": 74, "onset_of_direct_absorption_at_1_per_μm_eV": 6.57, "onset_above_band_gap_eV": 0.27, "onset_of_direct_absorption_at_10_per_μm_eV": 7.26, "direct_absorption_at_589_nm_per_μm": 0, "efficiency_of_an_ideal_solar_cell_0.5_μm_thick_by_direct_absorption_percent": 0.0}, "ground_state": {"method": "r²SCAN+rVV10", "program": "dft", "energy_above_hull_meV_per_atom": 0, "magnetic_order": "none"}, "notes_on_the_results": {"notes": ["Every transition is moved up by 1.22 eV, which makes the least direct gap 6.30 eV, as in HSE06. That is also its band gap.", "The transition across r²SCAN+rVV10's least direct gap, at Γ, is weak: its Kane energy 2|p|²/m is 0.06 eV, as a mean over polarisations. That is summed over the 2 transitions within about 0.03 eV of the lowest. The first transition at that point whose mean Kane energy is 1 eV or more lies 1.40 eV higher.", "Some polarisation reaches 1 per μm at 6.49 eV, and at 7.08 eV all of them do, a spread of 0.59 eV. The first polarisation lies at 32° from a and the last at 43° from a, 68° apart.", "Up to 13 eV, the mean ε₂, smoothed by 0.1 eV, has peaks of 0.78 at 8.7 eV and 2.9 at 11.5 eV."]}, "run_times": {"this_property": ["HSE06 single point with band energies (56 atoms, 12 k-points, bands at 6 k-points): 32 s on 16 vCPUs (AMD EPYC).", "r²SCAN+rVV10 single point with independent-particle optics (56 atoms, 30 k-points, 270 bands, k·p interpolation between the k-points): 48 s on 16 vCPUs (AMD EPYC).", "r²SCAN+rVV10 single point with independent-particle optics (56 atoms, 30 k-points, 1 k-point for the optics, 93 empty bands): 42 s on 16 vCPUs (AMD EPYC).", "Together these used 33 vCPU-minutes."]}}